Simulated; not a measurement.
{"formula": "Sr4LaAg5", "space_group": "P4/mmm", "property": "Bader charges", "method": {"name": "r²SCAN, with Bader's analysis of the density", "program": "our DFT code", "known_error": "In our tests on over 100 crystals, our DFT code's and VASP's mean charges of an element differed by 0.01 e in the median, and by about 0.3 e at most, in perchlorates, where our DFT code's match a calculation with all the electrons."}, "notes": ["A Bader charge is not an oxidation state: in a salt it's usually smaller, and in an alloy it also counts how the atoms share the space.", "Our own script averages the atoms' charges, and gives any maximum of the density on a bond between two like atoms of a non-metal or metalloid to those atoms.", "Electrons between the atoms, as in an electride, count as an atom's unless the density has a maximum there."], "structure": {"cell": {"a": 3.881, "c": 19.426}, "sites": [["Sr", "2g", 0, 0, 0.1979], ["Sr", "2g", 0, 0, 0.3998], ["La", "1a", 0, 0, 0], ["Ag", "1d", 0.5, 0.5, 0.5], ["Ag", "2h", 0.5, 0.5, 0.0892], ["Ag", "2h", 0.5, 0.5, 0.3005]], "relaxed_in": "r²SCAN", "starting_structure": "a calculated one from the Alexandria database"}, "values": {"mean_charges_e": {"Sr": 1.29, "La": 1.33, "Ag": -1.3}, "mean_basin_volumes_Å3": {"Sr": 21.5, "La": 24.8, "Ag": 36.3}}, "ground_state": {"method": "r²SCAN", "program": "our DFT code", "energy_above_hull_meV_per_atom": 47, "magnetic_order": "none"}, "run_times": {"this_property": ["Our DFT code, r²SCAN single point with Bader charges (10 atoms, 324 k-points): 30 s on 4 vCPUs (AMD EPYC)."]}}